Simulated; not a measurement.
{"formula": "Rb4UNp3S8", "space_group": "R-3m", "property": "relaxed structure and formation energy", "method": {"name": "r²SCAN+rVV10", "program": "dft", "known_error": "On compounds of Pa to Cm in our tests, with or without rVV10, it missed over 50 measured formation enthalpies by 0.07 to 0.08 eV per atom and 147 volumes by 2.2% on average."}, "notes": ["A learned potential took the relaxation's first steps, and DFT finished it. No distortion of lower symmetry was looked for, except any that an order of spins or orbitals brings, so the crystal may be unstable against one.", "The values with spin–orbit coupling rest on a further run, with no atom moved and the spins started along c. All the others leave it out. With Pa to Cm we haven't tested the coupling's effect on the formation energy against measurement, and it can differ much between functionals and between programs.", "The hull is built from a list of measured and predicted phases of these elements, in the same method. Most of those were relaxed by a learned potential and then loosely by DFT, which in a few left the potential's cell as it was.", "In our tests the cohesive energies of Th to Cm missed by up to 1 eV per atom.", "A label such as Rb1 counts that element's sites, in the structure's order.", "The formation energy is relative to bcc Rb, α-U, α-Np and orthorhombic S₈.", "Our list of phases has no other structure of this formula, so none was compared.", "A partly filled 5f shell has several states in r²SCAN, and a calculation can end in one that is up to 0.1 eV per atom above the lowest, with another gap and another ranking of the magnetic orders.", "The moments on uranium and neptunium are the spins alone, without the orbital moment, which opposes the spin and is usually as large or larger. The real moments on uranium and neptunium, and their order, may be quite different, or they may vanish.", "Uranium and neptunium have no stable isotopes, so this crystal is radioactive.", "r²SCAN+rVV10 can give a metal moments that are too large, or that the real one lacks, and can choose the wrong order."], "caution": "Some of these results are doubtful; see the notes after them.", "values": {"formation_energy_eV_per_atom": -1.886, "energy_above_hull_meV_per_atom": 0, "cohesive_energy_eV_per_atom": 4.93, "band_gap_eV": 0.0, "states_at_fermi_level_per_eV_per_atom": 0.05, "unenhanced_sommerfeld_coefficient_mJ_per_K2_per_mol_of_atoms": 0.12, "density_g_per_cm3": 5.63, "volume_Å3_per_atom": 28.51, "magnetic_order": "antiferromagnetic", "kind_of_order_is_decided_in_this_method": true, "net_moment_μB_per_formula_unit": 0.0, "formation_energy_with_spin_orbit_eV_per_atom": -1.818, "band_gap_with_spin_orbit_eV": 0.0, "states_at_fermi_level_with_spin_orbit_per_eV_per_atom": 0.08, "dimensions_of_bonding": 3, "is_polar": false, "nearest_neighbours_Å": {"U–S": 2.82, "Np–S": 2.84, "Rb–S": 3.32}, "neighbours": {"Rb1": "6 S at 3.34 Å [RbS₆ octahedron, angles 78 to 102°]", "Rb2": "6 S (4 at 3.32 and 2 at 3.33 Å) [RbS₆ octahedron, angles 77 to 103°]", "U": "6 S at 2.82 Å [US₆ octahedron, angles 86 to 94°]", "Np": "6 S at 2.84 Å [NpS₆ octahedron, angles 85 to 95°]", "S1": "3 Np at 2.84 Å and 3 Rb at 3.33 Å", "S2": "1 U at 2.82 Å, 2 Np at 2.84 Å and 3 Rb (2 at 3.32 and 1 at 3.34 Å)"}, "lowest_mixture_of_other_formulas": [{"formula": "RbNpS2", "space_group": "R-3m", "share_of_atoms": 0.75, "formation_energy_eV_per_atom": -1.922, "structure_is_from": "Alexandria"}, {"formula": "RbUS2", "space_group": "R-3m", "share_of_atoms": 0.25, "formation_energy_eV_per_atom": -1.752, "structure_is_from": "Alexandria"}], "energy_above_that_mixture_meV_per_atom": -6}, "structure": {"cell": {"a": 8.314, "c": 22.866}, "sites": [["Rb", "3a", 0, 0, 0], ["Rb", "9e", 0.5, 0, 0], ["U", "3b", 0, 0, 0.5], ["Np", "9d", 0.5, 0, 0.5], ["S", "6c", 0, 0, 0.2327], ["S", "18h", 0.1658, 0.8342, 0.5659]], "relaxed_in": "r²SCAN+rVV10", "before_relaxation": {"source": "a calculated one from the Alexandria database", "space_group": "R-3m", "cell": {"a": 8.206, "c": 23.082}, "sites": [["Rb", "3a", 0, 0, 0], ["Rb", "9e", 0.5, 0, 0], ["U", "3b", 0, 0, 0.5], ["Np", "9d", 0.5, 0, 0.5], ["S", "6c", 0, 0, 0.2303], ["S", "18h", 0.1653, 0.8347, 0.5637]]}}, "notes_on_the_results": {"notes": ["The states at the Fermi level are averaged over about 0.1 eV. Its bands overlap so little that this average may be what gives it most of them, so they and the Sommerfeld coefficient are only rough.", "Through its 6 S, U shares edges with 6 Np. Through its 6 S, Np shares edges with 2 U and 4 Np. That count leaves out Rb.", "Any gap is under 0.05 eV, as the valence and conduction bands touch or nearly do. r²SCAN puts the filled 5f levels of uranium and neptunium too high and the empty ones too low, which can close a gap.", "With spin–orbit coupling it has no gap, as the valence and conduction bands overlap by at least 0.05 eV.", "Its bands, in r²SCAN+rVV10, touch or overlap only slightly, and that functional can close a real gap."]}, "run_times": {"relaxation_and_ground_state": ["The learned potential PET-OMat, first guess at the structure, which DFT may not use (16 atoms): 9 s on 4 vCPUs (Intel Xeon).", "r²SCAN+rVV10 single point (16 atoms, 25 k-points, spin-polarised): 21 min on 4 vCPUs (Intel Xeon).", "r²SCAN+rVV10 single point, 15 runs (spin-polarised): from 69 s (32 atoms, 49 k-points, light settings) to 24 min (64 atoms, 64 k-points, light settings) on 16 vCPUs, summing to 1.7 h.", "r²SCAN+rVV10 single point, 2 runs (spin-polarised): 33 min (32 atoms, 256 k-points) and 37 min (16 atoms, 8×8×8 k-mesh) on 32 vCPUs (Intel Xeon).", "r²SCAN+rVV10 relaxation, with its SCF unconverged, 3 runs (spin-polarised): from 2.8 min (16 atoms, 108 k-points) to 20 min (32 atoms, 256 k-points) on 16 vCPUs (Intel Xeon), summing to 28 min.", "r²SCAN+rVV10 relaxation, 3 runs (16 atoms, spin-polarised): from 7.5 min (448 k-points, 4 steps) to 27 min (108 k-points, 6 steps) on 16 vCPUs, summing to 49 min.", "r²SCAN+rVV10 relaxation, 2 runs (spin-polarised): 13 min (16 atoms, 108 k-points, 4 steps) and 98 min (32 atoms, 256 k-points, 5 steps) on 32 vCPUs (Intel Xeon).", "r²SCAN+rVV10 single point, with its SCF unconverged, 2 runs (spin-polarised): 16 min (16 atoms, 8×8×8 k-mesh) and 31 min (32 atoms, 256 k-points) on 16 vCPUs (Intel Xeon).", "r²SCAN+rVV10 single point with band energies, 2 runs (32 atoms, 256 k-points, bands at 35 k-points, spin-polarised): 14 to 26 min each on 16 vCPUs (Intel Xeon).", "r²SCAN+rVV10 single point with band energies, 2 runs (32 atoms, 256 k-points, spin-polarised): 19 min (bands at 4 k-points) and 31 min (bands at 35 k-points) on 32 vCPUs (Intel Xeon).", "r²SCAN+rVV10 single point with density of states (32 atoms, 25 k-points, 200-point k-mesh for the density of states, spin-polarised): 12 min on 16 vCPUs (Intel Xeon).", "r²SCAN+rVV10+SOC single point with density of states (32 atoms, 25 k-points, 200-point k-mesh for the density of states): 26 min on 16 vCPUs (Intel Xeon).", "r²SCAN+rVV10+SOC single point with band energies (32 atoms, 25 k-points, bands at 6 k-points): 24 min on 16 vCPUs (Intel Xeon).", "Together these used 212 vCPU-hours."]}}